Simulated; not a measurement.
{"formula": "ScCr3O9", "space_group": "Cc", "property": "refractive index and optical absorption", "method": {"name": "r²SCAN+U by independent particles, moved to HSE06's gap, without excitons, local fields, phonons or spin–orbit coupling", "program": "dft", "known_error": "We have no test on magnets, and in our tests on 54 other crystals with direct gaps over 1.2 eV, it missed the refractive index measured below the gap by 3% on average."}, "notes": ["The onsets share the error of HSE06's gap. In our tests on 44 magnetic insulators of 3d metals, HSE06 missed the measured gap, mostly an edge of absorption, by 0.7 eV on average, and was usually too wide.", "Coordinates of k are in the reciprocal axes of the conventional cell.", "The remaining notes are on the crystal's structure and ground state.", "r²SCAN+U can choose the wrong magnetic order, or give one to a crystal that really has none."], "caution": "Some of these results are doubtful; see the notes after them.", "values": {"refractive_index_at_long_wavelengths": 2.2, "electronic_permittivity": 4.85, "refractive_index_at_589_nm": 2.64, "refractive_index_at_589_nm_by_polarisation": {"at 48° from c": 2.25, "along b": 2.79, "at 12° from a": 2.84}, "birefringence_at_long_wavelengths": 0.171, "birefringence_at_589_nm": 0.587, "abbe_number": null, "onset_of_direct_absorption_at_1_per_μm_eV": 2.29, "onset_above_band_gap_eV": 0.01, "onset_of_direct_absorption_at_10_per_μm_eV": 2.3, "direct_absorption_at_589_nm_per_μm": 0, "efficiency_of_an_ideal_solar_cell_0.5_μm_thick_by_direct_absorption_percent": 16.6}, "structure": {"cell": {"a": 14.188, "b": 7.059, "c": 10.241, "beta": 125.8}, "sites": [["Sc", "4a", 0, 0.2409, 0], ["Cr", "4a", 0.1344, 0.413, 0.8238], ["Cr", "4a", 0.2569, 0.0425, 0.7601], ["Cr", "4a", 0.364, 0.4008, 0.679], ["O", "4a", 0.0284, 0.3427, 0.8342], ["O", "4a", 0.0975, 0.4546, 0.1687], ["O", "4a", 0.1441, 0.0636, 0.1027], ["O", "4a", 0.232, 0.4622, 0.4986], ["O", "4a", 0.2108, 0.2138, 0.833], ["O", "4a", 0.3322, 0.1685, 0.7034], ["O", "4a", 0.3514, 0.0993, 0.4076], ["O", "4a", 0.3888, 0.468, 0.3267], ["O", "4a", 0.4676, 0.3928, 0.6539]], "relaxed_in": "r²SCAN+U (U = 1 eV on Cr)", "starting_structure": "a calculated one from the Alexandria database"}, "ground_state": {"method": "r²SCAN+U", "program": "dft", "energy_above_hull_meV_per_atom": 129, "magnetic_order": "antiferromagnetic", "kind_of_order_is_decided_in_this_method": false}, "notes_on_the_results": {"notes": ["Every transition is moved up by 1.52 eV, which makes the least direct gap 2.29 eV, as in HSE06. That is also its band gap, to within 0.02 eV.", "The transition across r²SCAN+U's least direct gap, at a point near k = (0.92, 0.14, −0.31), is weak: its Kane energy 2|p|²/m is 0.05 eV, as a mean over polarisations. No transition at that point up to 3.0 eV higher has a mean Kane energy of 1 eV. But absorption is strong just above that gap, so the transition across the least direct gap doesn't describe the edge.", "The polarisations' onsets lie close together: their spread, from where one reaches 1 per μm to where all do, is 0.08 eV.", "Up to 9 eV, the mean ε₂, smoothed by 0.1 eV, has peaks of 5.6 at 2.8 eV, 4.0 at 4.6 eV and 5.1 at 5.5 eV.", "The mean index rises by 0.1445 from 656 to 486 nm, for an Abbe number of 11.4, which doesn't count, since the crystal absorbs at or near those wavelengths.", "Sunlight (AM1.5G) offers 9.4 mA/cm² above the band gap of 2.27 eV, of which a film 500 nm thick on a mirror, with no reflection at its front, absorbs 9.1. With only the radiative loss of a perfect absorber with that gap, a film's efficiency would be 16.6%. That is as uncertain as the absorption near the edge.", "The shift exceeds the gap that it corrects, so the strength of the absorption near the edge is uncertain. Where that absorption is strong, the index is uncertain too, even at long wavelengths. In a magnet one shift for all transitions is crude, and those within an ion's own shell, which colour many such crystals, are missing.", "The remaining notes are on the crystal's structure and ground state.", "The magnetic order is undecided, since the lowest states are too close to rank with confidence.", "The gap depends on the order: in r²SCAN+U and on the same k-points, another state, with a net moment of 3.0 μB per formula unit, has a gap that is 0.22 eV narrower.", "In our tests on oxides of tetravalent or pentavalent Cr, so narrow a gap in r²SCAN with a U was typically a quarter of HSE06's. So it may be several times too narrow, though the only one that we could set against measurement was too wide."]}, "run_times": {"this_property": ["HSE06 single point with band energies (26 atoms, 18 k-points, bands at 5 k-points, spin-polarised): 2.1 min on 16 vCPUs (AMD EPYC).", "r²SCAN+U single point with independent-particle optics (26 atoms, 108 k-points, 233 bands, k·p interpolation between the k-points, spin-polarised): 4.7 min on 16 vCPUs (AMD EPYC).", "r²SCAN+U single point with independent-particle optics (26 atoms, 108 k-points, 1 k-point for the optics, 75 empty bands, spin-polarised): 4.3 min on 16 vCPUs (AMD EPYC).", "Together these used 3.0 vCPU-hours."]}}